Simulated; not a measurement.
{"formula": "Tl2Co3Br8", "space_group": "C2/m", "property": "relaxed structure and formation energy", "method": {"name": "r²SCAN+U+rVV10 (U = 2.3 eV on Co)", "program": "our DFT code", "known_error": "On oxides and halides with a U in our tests, it missed measured formation enthalpies by 0.03 eV per atom and volumes by 2% on average. Its competing phases and elements may have used any of our builds. Put on one zero, their energies agreed within 0.13 meV per atom in nine of ten, but about one magnetic run in fifty ended in another state."}, "notes": ["A learned potential took the relaxation's first steps, and DFT finished it. No distortion of lower symmetry was looked for, except any that an order of spins or orbitals brings, so the crystal may be unstable against one.", "The values with spin–orbit coupling rest on a further run, with no atom moved and the spins started along c. All the others leave it out. In our tests on six compounds, our DFT code and VASP differed by 0.01 eV per atom on average in the coupling's effect on the formation energy.", "The hull is built from a list of measured and predicted phases of these elements, in the same method. Most of those were relaxed by a learned potential and then loosely by DFT, which in a few left the potential's cell as it was.", "The energies of the metals with a U, and of O₂, F₂ and Cl₂, each have a shift that is fitted to measured formation enthalpies.", "A label such as Co1 counts that element's sites, in the structure's order.", "The formation energy is relative to hcp Tl, Co's fitted energy and solid Br₂.", "Our list of phases has no other structure of this formula, so none was compared.", "Its gap is called direct or indirect in the zone of the magnetic cell, which is twice as large as the crystal's primitive cell and folds its bands.", "In our tests on five chlorides and bromides, the gap in r²SCAN with a U was up to 1.5 eV too narrow.", "r²SCAN+U+rVV10 can choose the wrong magnetic order, or give one to a crystal that really has none."], "caution": "Some of these results are doubtful; see the notes after them.", "values": {"formation_energy_eV_per_atom": -0.714, "energy_above_hull_meV_per_atom": 51, "band_gap_eV": 2.37, "gap_is_direct": false, "least_direct_gap_eV": 2.4, "density_g_per_cm3": 5.28, "volume_Å3_per_atom": 29.65, "magnetic_order": "antiferromagnetic", "kind_of_order_is_decided_in_this_method": true, "net_moment_μB_per_formula_unit": 0.0, "formation_energy_with_spin_orbit_eV_per_atom": -0.684, "band_gap_with_spin_orbit_eV": 2.32, "dimensions_of_bonding": 3, "is_polar": false, "nearest_neighbours_Å": {"Co–Br": 2.57, "Tl–Br": 3.2}, "neighbours": {"Tl": "6 Br at 3.20 to 3.33 Å [TlBr₆ trigonal prism]", "Co1": "6 Br (4 at 2.57 and 2 at 2.66 Å) [CoBr₆ octahedron, angles 85 to 95°]", "Co2": "6 Br (2 at 2.57, 2 at 2.59 and 2 at 2.68 Å) [CoBr₆ octahedron, angles 85 to 95°]", "Br1": "3 Co (1 at 2.66 and 2 at 2.68 Å) and 1 Tl at 3.31 Å", "Br2": "2 Co at 2.57 Å (94° apart) and 1 Tl at 3.20 Å", "Br3": "2 Co at 2.57 and 2.59 Å (97° apart) and 2 Tl at 3.23 and 3.33 Å"}, "shortest_distances_of_other_pairs_Å": {"Co–Co": 3.75}, "lowest_mixture_of_other_formulas": [{"formula": "CoBr2", "space_group": "P-3m1", "share_of_atoms": 0.538, "formation_energy_eV_per_atom": -0.679, "structure_is_from": "the Materials Project"}, {"formula": "Tl3CoBr5", "space_group": "I4/mcm", "share_of_atoms": 0.462, "formation_energy_eV_per_atom": -0.864, "structure_is_by_analogy": true}], "energy_above_that_mixture_meV_per_atom": 51}, "structure": {"cell": {"a": 15.698, "b": 7.655, "c": 6.679, "beta": 106.16}, "sites": [["Tl", "4i", 0.2608, 0, 0.8331], ["Co", "2a", 0, 0, 0], ["Co", "4h", 0, 0.2549, 0.5], ["Br", "4i", 0.0968, 0, 0.396], ["Br", "4i", 0.3961, 0, 0.5524], ["Br", "8j", 0.0917, 0.2389, 0.8877]], "relaxed_in": "r²SCAN+U+rVV10 (U = 2.3 eV on Co)", "before_relaxation": {"source": "a calculated one from the Alexandria database", "space_group": "C2/m", "cell": {"a": 15.817, "b": 7.756, "c": 6.74, "beta": 106.21}, "sites": [["Tl", "4i", 0.2643, 0, 0.8283], ["Co", "2a", 0, 0, 0], ["Co", "4h", 0, 0.252, 0.5], ["Br", "4i", 0.094, 0, 0.3948], ["Br", "4i", 0.4, 0, 0.5483], ["Br", "8j", 0.0904, 0.233, 0.8839]]}}, "notes_on_the_results": {"notes": ["Through its 6 Br, Tl shares edges with 2 Tl and 3 Co, and corners with 7 Co. Through its 6 Br, Co1 shares edges with 2 Tl and 4 Co, and corners with 6 Tl. Through its 6 Br, Co2 shares edges with 2 Tl and 4 Co, and corners with 4 Tl.", "Occupations of the d shells' natural orbitals, out of 1 for each spin, with U = 2.3 eV on Co: Co1, majority 1.00 × 5 and minority 0.99 × 2, 0.18, 0.13, 0.04; Co2, majority 1.00 × 5 and minority 0.99 × 2, 0.15, 0.14, 0.03.", "The electrons with a U may settle in several states, and this is the lowest that a search found in this cell."]}, "run_times": {"relaxation_and_ground_state": ["The learned potential PET-OMat, first guess at the structure, which DFT may not use (13 atoms): 6 s on 4 vCPUs (AMD EPYC).", "Our DFT code, r²SCAN+U+rVV10 single point, 9 runs (13 atoms): from 15 s (24 k-points, light settings) to 38 s (30 k-points, spin-polarised) on 4 vCPUs (Intel Xeon), summing to 4.2 min.", "Our DFT code, r²SCAN+U+rVV10 single point, 15 runs (spin-polarised, light settings): from 7 s (13 atoms, 36 k-points) to 41 s (26 atoms, 18 k-points) on 16 vCPUs (Intel Xeon), summing to 5.1 min.", "Our DFT code, r²SCAN+U+rVV10 search for the lowest filling of the orbitals, 2 runs (spin-polarised, light settings): 2.0 min (26 atoms, 4 k-points) and 7.7 min (13 atoms, 9 k-points) on 4 vCPUs (Intel Xeon).", "Our DFT code, r²SCAN+U+rVV10 relaxation, 5 runs (spin-polarised): from 32 s (13 atoms, 30 k-points, 7 steps) to 79 s (26 atoms, 64 k-points, 2 steps) on 16 vCPUs (Intel Xeon), summing to 4.3 min.", "Our DFT code, r²SCAN+U+rVV10 single point with band energies, 3 runs (26 atoms, spin-polarised): from 39 s (12 k-points, bands at 15 k-points) to 72 s (64 k-points, bands at 63 k-points) on 16 vCPUs (Intel Xeon), summing to 2.9 min.", "Our DFT code, r²SCAN+U+rVV10+SOC single point with band energies (26 atoms, 12 k-points, bands at 15 k-points): 85 s on 16 vCPUs (Intel Xeon).", "Together these used 4.6 vCPU-hours."]}}